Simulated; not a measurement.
{"film": "amorphous In–Ga oxide (In:Ga = 2:1)", "defect": "one added H", "series": "Added H atoms in amorphous In–Ga oxide (In:Ga = 2:1), from site to site", "method": "Plane-wave PAW DFT in our DFT code, at the one k-point (¼, ¼, ¼) and at the film's own fixed lattice. r²SCAN found the structures, with the middle of a smooth cutoff at 330 eV in the searches and then at 540 eV. HSE06, DD-PBE0 and HISS are single points at those structures, at 510 eV. DD-PBE0 has 1/ε∞ = 0.259 of exact exchange, by the film's calculated ε∞, and HISS is a double range-separated hybrid. An even number of electrons was relaxed without spin, and then tested for a lower magnetic state in r²SCAN, but in the hybrids only at saddles with a narrow gap. \"HSE06, relaxed\" is no single point, but has each structure converged again in HSE06. At each charge DFT relaxed starting structures about the site, and for a full shell that stayed there a learned potential proposed more. The lowest form at the site was taken, which needn't be the lowest in the cell. Where hops were searched, it then settled, step by step, into any lower minimum that it reaches with its electrons kept, either over less than 0.2 eV or, if that minimum is no hop away, by a way no higher than its lowest hop. Values are for the settled form unless they say otherwise. H was searched throughout one sphere, of radius 3.5 Å about an O, so its forms lie at different places. At +1 it's a hydroxyl. At −1 it was searched as H⁻ on metal, and separately as a hydroxyl beside two electrons that metals trap within 4.2 Å of the H, and a level takes the lower of those in each method unless it says otherwise. That second search mostly began by drawing two metals together as the O between them made way. It had no learned potential, hops or settling, so how fast its form arises is unknown, and charge 0 wasn't started from it. A formation energy has the Fermi level at the conduction edge, counts O from ½O₂ and H from ½H₂ at rest, and has Kumagai and Oba's correction for a charge's images. A level (q/q′) is the Fermi level at which those charges tie. Levels are counted from the same method's conduction edge in the perfect cell, with its atoms at rest, so a negative one is in the gap and a positive one in the band. That edge is at Γ, from a 2×2×2 mesh. Electrons that spread over more than a quarter of the atoms are the band's, and give no value. Atoms' shares and charges, lengths and harmonic wavenumbers are r²SCAN's. A free energy adds the ideal gas and three modes for each atom that comes or goes, and no other change in the film's vibrations or edges. To see whether the glass itself had relaxed, each full shell's form was undone, with any missing O put back in the best of up to 25 holes. A form one hop away wasn't, and may include such a gain. It's the end of one of the lowest few hops, and others may end lower. In, Ga and Zn count as bonded to O within 2.65, 2.35 and 2.5 Å, and to H within 2.45, 2.2 and 2.25. A bond to O is broken or made if it passes that by 0.15 Å on both sides. Coordinates are in Å from the O, the vacant site, the H or the middle of two H.", "film's_making": "The film is modelled by 8 cubic, periodic and stoichiometric cells of 180 atoms, with no surface and no hydrogen of their own. A learned potential cooled each from a melt, at 10 K/ps from 1,900 to 700 K, at no pressure. r²SCAN relaxed the cells to zero pressure, though a cube keeps a shear stress of about 1 GPa, and aged them: it put a vacancy (neutral, and +2) or a proton at each O, or a hydride beside each metal atom, relaxed, undid that and relaxed again, and kept any form that was over 0.04 eV lower with no O–O or metal–metal bond. A wider search can still find lower ones. A sputtered or ALD film isn't made so, and its structure may differ.", "known_errors": "At 34 sites r²SCAN's search was repeated with twice the effort and another seed. Of their 60 forms, 49 kept their energy within 0.05 eV. Seven came out lower, by up to 0.4 eV (about 30% of r²SCAN's gap), and four higher, by up to 0.75. Forms in five compositions were relaxed again in cells eight times as large, in r²SCAN at the lower cutoff and with no new search. Some bare vacancies then gave their electrons to the band, and fell by 0.4 to 1.5 eV (30% of r²SCAN's gap or more), so the small cell can hold forms that a film wouldn't. They were all three neutral ones whose filled level lay within 0.3 eV of the conduction edge, three of 13 from there to 0.7, and seven of nine at +1 within 0.6, but none of 13 deeper forms. With electrons kept at the defect, 39 levels moved by 0.05 eV (root mean square; 4% of that gap), and 81 formation energies by 0.06, but 20 others, in which more than five atoms move over 0.5 Å, by 0.18 (15%). At the same structures, 16 r²SCAN levels differed in VASP by 0.04 eV, and 40 formation energies by 0.07 (root mean squares; 3 and 5% of the gap). From each method's conduction edge, 29 levels lay on average 0.57 eV higher in r²SCAN than in the RPA with G₀W₀'s edge, and 0.40 higher in HSE06 (19 and 14% of G₀W₀'s gap). DD-PBE0's and HISS's differed from the RPA's by 2 and 5% of it (root mean squares), though their gaps are 17% wider. Those tests were made before the hydroxyl was searched at −1. With about twice the starts its energy stayed within 0.05 eV at 17 of 24 sites, fell at six, by up to 0.3 eV (about 25% of r²SCAN's gap), and rose at one, by 0.4. A site then also starts from the whole cell's other minima, which lowered about one in eight, by a median of 0.3 eV and up to 1.2. Others may be missed by as much. In cells eight times as large, 20 forms with two electrons trapped beside one H were relaxed again too. Five of the nine whose filled level lay over r²SCAN's conduction edge or within 0.3 eV of it gave them to the band, but none of 11 deeper ones. With their electrons kept, their levels moved by 0.05 eV (root mean square; 3% of r²SCAN's gap). With the hydroxyl, 13 r²SCAN levels differed in VASP by 0.02 eV (2% of the gap), and 11 lay on average 0.57 eV over the RPA's, HSE06's 0.36 over, DD-PBE0's 0.04 under and HISS's 0.06 over (19, 12, 1 and 2% of G₀W₀'s gap). The correction for images puts its whole charge at the H, which by a model of two point charges lowers its level by about 0.02 eV.", "lab_check": "We found no measured thermodynamic level or formation energy of this defect in an amorphous film, so those and their trends with composition are unchecked. r²SCAN and HSE06 make H a shallow donor in crystalline ZnO, In₂O₃ and β-Ga₂O₃, as H or muonium is observed to be, while DD-PBE0 and HISS put its (+1/−1) level 0.3 eV under β-Ga₂O₃'s conduction edge. In dense amorphous InGaZnO₄ each method makes the lowest H⁺ stabler than the lowest H⁻ up to the conduction edge, in all eight cells, and in HSE06 no neutral atom was stable at any of 58 sites, as measured carriers and muons imply. A hydroxyl beside two trapped electrons, which was searched after that check, is stabler than the cell's lowest H⁺ at the edge in one of them in DD-PBE0 and HISS, and in none in r²SCAN or HSE06. With no bar set, H⁻'s filled level there (at the 50 or so sites where it stood out from the valence band) was on average 27% shallower in HSE06 than a measured state that grows with H but may be OH's, and 3 to 6% deeper in HISS and DD-PBE0. Five of hydrogen's harmonic wavenumbers in crystalline ZnO and In₂O₃ were 5.3% from measured ones in r²SCAN (root mean square, with the stretches' anharmonicity taken out), which just misses our bar of 5%. HSE06's gap of amorphous InGaZnO₄ is 21% under measured ones, and DD-PBE0's and HISS's are 8 to 9% over.", "cell": {"atoms": "In48 Ga24 O108", "side_Å": 13.19, "film's_density_g/cm³": 6.44}, "site": "cell 3, site 146, an O that was chosen at random, apart from its cell's others", "cell's_gap_eV": {"r²SCAN": 1.37, "HSE06": 2.39, "DD-PBE0": 3.17, "HISS": 3.37, "HSE06, relaxed": 2.44}, "calculated_static_permittivity_in_the_correction": 14.8, "charges": [{"charge": "+1", "starting_structures": "67, of which 11 went to another place or bonding", "hydrogen_is": "a hydroxyl", "hydrogen": [{"nearest_O_Å": 0.979, "next_O_Å": 2.02, "between_those_O_Å": 2.92, "nearest_O's_metals": "In at 2.18 Å (6 O), Ga at 2.24 Å (6 O), In at 2.25 Å (6 O)", "Bader_charge_e": 0.6}], "from_the_chosen_site_Å": 3.17, "film's_change": {"furthest_move": "O by 0.27 Å"}, "atoms_within_3.5_Å_xyz": "H 0.00 0.00 0.00; O -0.90 -0.16 -0.34; O 1.89 -0.59 0.41; O -0.61 0.50 2.39; Ga -1.97 -0.47 1.61; In -1.19 -2.28 -0.79; In 2.01 -0.93 -1.67; In -2.20 1.62 -0.80; O 1.57 2.28 0.81; O -0.86 -2.27 1.65; O 0.89 -2.67 -0.95; O 1.95 1.15 -2.00; Ga 2.75 0.88 1.07; In 0.79 2.78 -1.18; In 1.40 -2.52 1.26; O -0.75 1.89 -2.41; O -1.01 3.02 0.29; O -2.99 1.04 1.10; O -2.96 -1.70 0.35; In -0.26 2.58 2.29", "H's_wavenumbers_cm⁻¹": [3476, 960, 814], "formation_energy_eV": {"r²SCAN": -1.12, "HSE06": -0.96, "DD-PBE0": -0.63, "HISS": -0.59, "HSE06, relaxed": -0.91}, "of_which_the_images'_correction_in_r²SCAN_eV": 0.1}, {"charge": "0", "searched_without": "any start from the hydroxyl beside trapped electrons, which with one electron may be a form too, and the lowest", "starting_structures": "2, of which 2 gave electrons to the conduction band", "no_form": "r²SCAN found none here, and the hybrids weren't tried."}, {"charge": "−1", "searched_as": "H⁻ on metal", "starting_structures": "45, of which 8 went to another place or bonding and 17 gave electrons to the conduction band", "hydrogen_is": "H on metal", "hydrogen": [{"nearest_O_Å": 2.445, "its_metals": "In at 1.85 Å (5 O), In at 1.94 Å (6 O)", "Bader_charge_e": -0.45}], "from_the_chosen_site_Å": 3.19, "film's_change": {"furthest_move": "O by 1.69 Å", "move_over_0.5_Å": "4 O", "bonds_broken": "2 In–O", "bonds_made": "5 In–O"}, "atoms_within_3.5_Å_xyz": "H 0.00 0.00 0.00; In 1.22 -0.50 -1.30; In -1.60 0.46 1.00; O -1.96 0.70 -1.28; O -0.41 -0.70 2.44; Ga 0.96 2.44 0.13; O 2.02 1.42 -0.99; O 1.22 1.59 1.87; O 2.40 -1.19 0.88; O -0.76 2.73 0.90; O 1.12 -2.55 -1.13; In 1.66 -0.31 2.67; O -1.32 -1.79 -2.26; O -2.90 -1.24 0.48; O 0.58 0.15 -3.25; Ga -2.81 -1.17 -1.38", "H's_wavenumbers_cm⁻¹": [1601, 782, 592], "highest_filled_Kohn–Sham_level_with_over_8%_on_H,_where_near_or_over_the_valence_edge_eV": {"r²SCAN": -0.97, "HSE06": -1.8, "DD-PBE0": -2.56, "HISS": -2.63, "HSE06, relaxed": -1.86}, "formation_energy_eV": {"r²SCAN": 1.43, "HSE06": 1.39, "DD-PBE0": 1.05, "HISS": 1.06, "HSE06, relaxed": 1.37}, "of_which_the_images'_correction_in_r²SCAN_eV": 0.08, "to_add_for_a_free_energy_eV": {"for its H, against 0.05 bar of H₂": {"100 °C": 0.3}}}, {"charge": "−1", "searched_as": "a hydroxyl beside two trapped electrons", "starting_structures": "96, of which 70 gave electrons to the conduction band, 2 trapped their charge elsewhere in the film and 9 went to another place or bonding", "hydrogen_is": "a hydroxyl", "hydrogen": [{"nearest_O_Å": 0.981, "next_O_Å": 1.99, "between_those_O_Å": 2.89, "nearest_O's_metals": "In at 2.19 Å (6 O), In at 2.23 Å (6 O), Ga at 2.24 Å (6 O)", "Bader_charge_e": 0.6}], "trapped_electrons": {"of_the_highest_filled_level": "In with 4 O has 21% (and gains 0.61 e)"}, "from_the_chosen_site_Å": 3.17, "film's_change": {"furthest_move": "O by 1.60 Å", "move_over_0.5_Å": "5 O and 1 In", "bonds_broken": "5 In–O and 1 Ga–O", "bonds_made": "6 In–O and 1 Ga–O"}, "atoms_within_3.5_Å_xyz": "H 0.00 0.00 0.00; O -0.89 -0.15 -0.38; O 1.83 -0.62 0.47; O -0.56 0.43 2.34; Ga -1.96 -0.47 1.57; In -1.17 -2.29 -0.72; In 2.04 -0.91 -1.60; In -2.13 1.65 -0.83; O -0.84 -2.24 1.55; O 1.54 2.38 0.88; O 2.20 1.20 -1.63; O 0.93 -2.69 -1.00; Ga 2.71 0.91 1.00; O -0.65 1.87 -2.43; In 1.40 -2.59 1.32; In 0.82 2.89 -1.24; O -0.95 3.12 0.22; O -2.92 1.12 1.11; In -0.30 2.51 2.27; O -2.98 -1.68 0.36", "H's_wavenumbers_cm⁻¹": [3445, 972, 815], "trapped_electrons'_Kohn–Sham_level_eV": {"r²SCAN": 0.45, "HSE06": 0.25, "DD-PBE0": -0.35, "HISS": 0.13, "HSE06, relaxed": -0.15}, "formation_energy_eV": {"r²SCAN": 0.9, "HSE06": 0.98, "DD-PBE0": 0.74, "HISS": 1.21, "HSE06, relaxed": 0.87}, "of_which_the_images'_correction_in_r²SCAN_eV": 0.06, "relaxed_at_+1,_in_r²SCAN_at_the_lower_cutoff": {"over_the_form_given_at_+1_eV": -0.01, "film's_furthest_atom_from_its_first_place_Å": 0.82}}], "level_(+1/−1)_from_the_conduction_edge_eV": {"r²SCAN": 1.01, "HSE06": 0.97, "DD-PBE0": 0.68, "HISS": 0.83, "HSE06, relaxed": 0.89}, "that_level_with_each_form_at_−1_eV": {"searched as H⁻ on metal": {"r²SCAN": 1.28, "HSE06": 1.18, "DD-PBE0": 0.84, "HISS": 0.83, "HSE06, relaxed": 1.14}, "searched as a hydroxyl beside two trapped electrons": {"r²SCAN": 1.01, "HSE06": 0.97, "DD-PBE0": 0.68, "HISS": 0.9, "HSE06, relaxed": 0.89}}, "stable_charge_at_the_conduction_edge,_before_any_hop": {"r²SCAN": "+1", "HSE06": "+1", "DD-PBE0": "+1", "HISS": "+1", "HSE06, relaxed": "+1"}, "those_methods_agree_on_it": true, "repeats": [{"method": "r²SCAN in VASP 6.6.1, with its usual PAW potentials (In_d, Ga_d, Zn, O and H), at 600 eV and at the same k-point and structures. Where a filled level lies within 0.5 eV of the conduction edge, the lower of a singlet and a triplet is taken. A charged cell's PBEsol start warns of BRMIX, as it begins from neutral atoms. The gases, the alignment, the gap and the edge are VASP's own, the last two from a run at Γ alone.", "cell's_gap_eV": 1.35, "formation_energy_by_charge,_with_the_first_form_at_−1_eV": {"+1": -1.11, "−1": 1.4}, "level_(+1/−1)_with_the_first_form_at_−1,_from_the_conduction_edge_eV": 1.25}], "notes": ["In the first form at −1, the film doesn't go back once the defect is undone, but in r²SCAN stays 0.34 eV over where it began.", "In the second form at −1, in r²SCAN, HSE06, HISS and relaxed HSE06, the highest filled level lies over the conduction edge or within 0.3 eV of it, so in a larger cell the band may take its electrons."], "note_on_the_runs": "A run of rough relaxations has up to four, with the time of all and the steps of the longest.", "run_times": ["rough r²SCAN relaxations of a search, in our DFT code, 41 runs (180 to 181 atoms): 61 to 3,466 s each on 4 vCPUs (AMD EPYC, Intel Xeon).", "rough r²SCAN relaxations of a search, in our DFT code, 19 runs (180 to 181 atoms): 47 to 451 s each on 8 vCPUs (AMD EPYC).", "relaxations with a learned potential, and not DFT, 2 runs (181 atoms): 7 to 8 s each on one shared H100.", "r²SCAN relaxation and single point, in our DFT code, 6 runs (180 to 181 atoms): 201 to 1,556 s each on 8 vCPUs (AMD EPYC, Intel Xeon).", "single points in HSE06, DD-PBE0, HISS, with the search for lower states, in our DFT code, 3 runs (181 atoms): 42 to 57 s each on one H100.", "HSE06 relaxation and single point, in our DFT code, 3 runs (181 atoms): 24 to 46 s each on one H100.", "r²SCAN force constants by finite differences, in our DFT code, 3 runs (181 atoms): 445 to 849 s each on 8 vCPUs (AMD EPYC, Intel Xeon).", "the molecule H₂ in each method, in our DFT code (2 atoms): 61 s on one H200.", "single points in HSE06, DD-PBE0, HISS, with the search for lower states, in our DFT code (180 atoms): 2,782 s on 16 vCPUs (Intel Xeon).", "HSE06 relaxation and single point, in our DFT code (180 atoms): 962 s on 16 vCPUs (Intel Xeon).", "single points in r²SCAN, HSE06, DD-PBE0, HISS, with the search for lower states, in our DFT code (180 atoms): 8,134 s on 32 vCPUs (Intel Xeon).", "single points in HSE06, with the search for lower states, in our DFT code (180 atoms): 44 s on one H100."]}